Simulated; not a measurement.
{"formula": "ZrRuIrGa", "space_group": "F-43m", "property": "Mössbauer parameters", "of": {"nucleus": "193Ir"}, "method": {"name": "r²SCAN", "program": "dft", "known_error": "In our tests its isomer shifts missed 7 measured ones by 0.12 mm/s on average, of a range of 2.5, but none was in an alloy."}, "notes": ["The parameters are for atoms at rest. They are calculated with harder PAW data than usual. Velocities are for the γ ray of 73 keV.", "The isomer shift is against Ir metal, from the density at the nucleus by a straight line that is fitted to the measured shifts of 7 sites. So few sites make the known error itself unsure, and five of them are complex ions, which we calculated in salts of our own choice.", "The values leave out spin–orbit coupling."], "caution": "The crystal's structure or ground state is in some doubt; see the notes after the results.", "values": {"sites": {"Ir": {"isomer_shift_mm_per_s": -0.16, "quadrupole_splitting_mm_per_s": 0}}}, "structure": {"cell": {"a": 6.285}, "sites": [["Zr", "4a", 0, 0, 0], ["Ru", "4c", 0.25, 0.25, 0.25], ["Ir", "4d", 0.75, 0.75, 0.75], ["Ga", "4b", 0.5, 0.5, 0.5]], "relaxed_in": "r²SCAN", "starting_structure": "a calculated one from the Open Quantum Materials Database"}, "ground_state": {"method": "r²SCAN", "program": "dft", "energy_above_hull_meV_per_atom": 0, "magnetic_order": "none"}, "notes_on_the_results": {"notes": ["By Löwdin's projections, Ir's d orbitals hold 8.02 electrons. These counts move charge from anions to cations, so they compare only between sites with like neighbours, and to about 0.03 electron.", "The remaining notes are on the crystal's structure and ground state.", "The ground state's bands, in r²SCAN, touch or overlap only slightly, and that functional can close a real gap."]}, "run_times": {"this_property": ["r²SCAN single point with electric field gradients, 2 runs (4 atoms, 800 eV cutoff): 50 s (19×19×19 k-mesh) and 68 s (25×25×25 k-mesh) on 4 vCPUs (AMD EPYC).", "r²SCAN single point (4 atoms, 15×15×15 k-mesh): 17 s on 4 vCPUs (AMD EPYC).", "Together these used 9.0 vCPU-minutes."]}}